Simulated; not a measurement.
{"formula": "Co2TiAl", "space_group": "Fm-3m", "property": "plasma frequency and Fermi velocity", "method": {"name": "r²SCAN", "program": "The DFT code and BoltzTraP2 26.3.1", "known_error": "In our tests on 28 metals, its plasma frequencies missed the measured ones by 13% in the median and were mostly too high, most of all in the magnets Fe and FeSn, at 1.7 and 2.6 times the measured."}, "notes": ["BoltzTraP2 interpolated the bands from 189 irreducible k-points. The sums over the Fermi surface are at 300 K, without spin–orbit coupling, averaged over magnetic domains. The plasma frequency is Drude's, unscreened. All electrons are taken to have one mean free path λ, which isn't calculated. Correlations that make electrons heavier are left out.", "These are the figures of the magnetic order that is given, and can change much with that order.", "The remaining notes are on the crystal's structure and ground state.", "r²SCAN can give a metal moments that are too large, or that the real one lacks, and can choose the wrong order."], "caution": "The crystal's structure or ground state is in some doubt; see the notes after the results.", "structure": {"cell": {"a": 5.821}, "sites": [["Co", "8c", 0.25, 0.25, 0.25], ["Ti", "4a", 0, 0, 0], ["Al", "4b", 0.5, 0.5, 0.5]], "relaxed_in": "r²SCAN", "starting_structure": "a calculated one from the Materials Project"}, "values": {"plasma_frequency_eV": 3.93, "rms_fermi_velocity_1e5_m_per_s": 5.48, "resistivity_times_mean_free_path_1e-16_ohm_m2": 17.6}, "ground_state": {"method": "r²SCAN", "program": "dft", "energy_above_hull_meV_per_atom": 0, "magnetic_order": "antiferromagnetic"}, "notes_on_the_results": {"notes": ["The remaining notes are on the crystal's structure and ground state.", "In its magnetic order, a distortion strains the crystal by up to 2.2%, which is averaged out in the structure that is given."]}, "run_times": {"this_property": ["r²SCAN single point with band energies, 3 runs (8 atoms, 2,048 k-points, spin-polarised): from 24 s (bands at 84 k-points) to 32 s (bands at 320 k-points) on 16 vCPUs (AMD EPYC), summing to 80 s.", "BoltzTraP2, band interpolation and Boltzmann transport, 2 runs (8 atoms, 6 bands): 4 s (84 irreducible k-points) and 4 s (189 irreducible k-points) on 4 vCPUs (Intel Xeon).", "Together these used 22 vCPU-minutes."]}}